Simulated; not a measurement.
{"formula": "Li2GdDyF8", "space_group": "I-4", "property": "refractive index and optical absorption", "method": {"name": "r²SCAN by independent particles, moved to HSE06's gap, without excitons, local fields, phonons or spin–orbit coupling", "program": "our DFT code", "known_error": "We have no test on magnets or with 4f electrons held in the core, and in our tests on 54 other crystals with direct gaps over 1.2 eV, it missed the refractive index measured below the gap by 3% on average."}, "notes": ["In a magnet one shift for all transitions is crude, and those within an ion's own shell, which colour many such crystals, are missing. The 4f electrons of Dy are held in the core, so every transition from or to them is missing, and the real crystal can absorb light below these onsets. r²SCAN misplaces the f levels of Gd, so the transitions from or to them are unreliable.", "Spin–orbit coupling, which is left out, may lower the onsets.", "The onsets rest on HSE06's gap, which is too narrow in such halides, and leave out excitons, which lower a real edge and so take back part of that error. In our tests on five, that gap lay from 1.5 eV under the measured edge of absorption to 0.3 above it.", "Coordinates of k are in the reciprocal axes of the conventional cell.", "The remaining notes are on the crystal's structure and ground state.", "Dy is calculated as trivalent, with its 4f electrons held in the core, so their moment and levels are left out. Its PAW file is pslibrary's, regenerated with an added f projector that was set by agreement with VASP.", "The gap in r²SCAN is usually too narrow, but the 4f levels that are left out, above all Pr's and Tb's, can really lie inside a wide gap, and make the real one narrower still.", "r²SCAN can choose the wrong magnetic order, or give one to a crystal that really has none."], "caution": "The crystal's structure or ground state is in some doubt; see the notes after the results.", "values": {"refractive_index_at_long_wavelengths": 1.46, "electronic_permittivity": 2.14, "refractive_index_at_589_nm": 1.47, "refractive_index_at_589_nm_by_polarisation": {"across c": 1.46, "along c": 1.48}, "birefringence_at_long_wavelengths": 0.013, "birefringence_at_589_nm": 0.013, "abbe_number": 130, "onset_of_direct_absorption_at_1_per_μm_eV": 10.14, "onset_above_band_gap_eV": 0.04, "onset_of_direct_absorption_at_10_per_μm_eV": 11.69, "direct_absorption_at_589_nm_per_μm": 0, "efficiency_of_an_ideal_solar_cell_0.5_μm_thick_by_direct_absorption_percent": 0.0}, "structure": {"cell": {"a": 5.18, "c": 10.827}, "sites": [["Li", "2a", 0, 0, 0], ["Li", "2c", 0, 0.5, 0.25], ["Gd", "2b", 0, 0, 0.5], ["Dy", "2d", 0, 0.5, 0.75], ["F", "8g", 0.1582, 0.2799, 0.9177], ["F", "8g", 0.1657, 0.7798, 0.329]], "relaxed_in": "r²SCAN", "starting_structure": "a calculated one from the Alexandria database"}, "ground_state": {"method": "r²SCAN", "program": "our DFT code", "energy_above_hull_meV_per_atom": 2, "magnetic_order_without_the_4f_moments_of_Dy": "ferromagnetic", "kind_of_order_is_decided_in_this_method": false}, "notes_on_the_results": {"notes": ["Every transition is moved up by 3.17 eV, which makes the least direct gap 10.12 eV, as in HSE06. That is also its band gap, to within 0.02 eV.", "The transition across r²SCAN's least direct gap, at the zone-boundary point k = (0, 0, 1), is forbidden or nearly so: its Kane energy 2|p|²/m is under 0.01 eV. The first transition at that point whose mean Kane energy is 1 eV or more lies 2.45 eV higher.", "The polarisations' onsets lie close together: their spread, from where one reaches 1 per μm to where all do, is 0.01 eV.", "Up to 17 eV, the mean ε₂, smoothed by 0.1 eV, has peaks of 0.24 at 10.4 eV, 0.64 at 11.8 eV and 3.7 at 15.6 eV.", "The remaining notes are on the crystal's structure and ground state.", "The magnetic order is undecided, since the lowest states are too close to rank with confidence."]}, "run_times": {"this_property": ["Our DFT code, HSE06 single point with band energies (12 atoms, 32 k-points, bands at 4 k-points, spin-polarised): 76 s on 16 vCPUs (Intel Xeon).", "Our DFT code, r²SCAN single point with independent-particle optics (12 atoms, 256 k-points, 104 bands, k·p interpolation between the k-points, spin-polarised): 2.4 min on 4 vCPUs (Intel Xeon).", "Our DFT code, r²SCAN single point with independent-particle optics (12 atoms, 256 k-points, 1 k-point for the optics, 43 empty bands, spin-polarised): 68 s on 4 vCPUs (Intel Xeon).", "Together these used 34 vCPU-minutes."]}}